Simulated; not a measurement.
{"material": "amorphous SiO₂/largely crystalline HfO₂ with an oxide layer of 50% Al and 50% Eu", "family": "dipole layers between amorphous silica and largely crystalline hafnia", "design": {"dopant": "Eu", "codopant": "Al", "share": 50}, "added_cations_1e14_per_cm2": {"Al": 3.63, "Eu": 3.63}, "method": "Learned potentials made this structure. NEP89 quenched the two films, and PET-MAD relaxed them, and then, with every mass set to 25 u, melted the middle of the stack at 5000 K, held it at 3200 K for 4.5 ps, cooled it to 1400 K in 9 ps and then to 100 K, and relaxed it. r²SCAN in VASP at 420 eV (PAW, Γ point, dipole correction) then relaxed it for up to 12 steps, towards 0.12 eV/Å. Atoms tagged 0 stayed where the potentials put them, and those tagged 2 moved as one body. A threshold shift is the vacuum step of a blank, which is the same stack with a layer of HfO₂, less this stack's. The learned potential is poor for open 4f shells, so it melted Y in place of Eu, and only the DFT relaxation tells the two apart. There Eu is trivalent, with its 4f electrons held in the core, so their levels are left out of the gap. Our DFT code has no PAW file of Eu, Gd or Yb with 4f in the core, so VASP calculated these cells. The undoped ones are our DFT code's.", "check_against_measurements": "This method missed its check: for six elements, differences between mean shifts were 0.32 V off, where 0.25 was allowed and predicting no change gives 0.44. That supports a large change's direction, and not its size. The other quantities are unchecked. Measured with Al alone, in other stacks: +40 mV for each 10¹⁴/cm² (Suarez-Segovia et al., IEEE Electron Device Letters), and +0.12 V for 0.56 nm of its oxide (Zheng et al., IEEE Transactions on Electron Devices, 2022). No measured shift was compared for Eu.", "limits": "There is no silicon channel, gate metal or fixed charge, and the layer was put at the interface by hand. The potentials have no explicit long-range electrostatics. PET-MAD's energies favour large dipoles more than r²SCAN's do, so it probably exaggerates differences between layers. The slab's free faces can set its gap. The melt's height is fixed by an assumed volume for each oxide, which the added thickness mostly repeats.", "note": "This is one small glass. Its step scatters from glass to glass by 0.6 to 1.2 V, depending on the layer, so only the mean of many is a prediction. A state's shares are of its weight inside VASP's PAW spheres, and another division would give other shares.", "zero_of_the_shifts": "The blank only adds HfO₂ to HfO₂, which should shift nothing, yet its vacuum step lies 0.26 ± 0.05 V from that of the stack with no layer, for an unknown cause. So the zero of these shifts is unsure by about that much, and those from the blank were mostly more negative than the measured ones. This layer's mean shift is negative from the blank and positive from the stack with no layer, so the calculation doesn't show which way it moves a threshold.", "threshold_shift_of_all_cells_V": {"mean": -0.202, "standard_error": 0.072, "cells": 128, "mean_from_the_stack_with_no_layer": 0.062}, "r2SCAN": {"vacuum_step_hafnia_less_silica_eV": -2.01, "slab_gap_eV": 4.261, "highest_filled_state_shares": {"Si": 0.01, "O": 0.94, "Hf": 0.0, "Eu": 0.05, "Al": 0.0}, "lowest_empty_state_shares": {"Si": 0.0, "O": 0.15, "Hf": 0.85, "Eu": 0.0, "Al": 0.0}, "threshold_shift_V": 0.215, "largest_force_left_eV_per_angstrom": 0.099, "dopants": {"Al": {"effective_coordination_number": 4.2, "oxygen_bond_angstrom": 1.777, "share_of_its_oxygens_on_Si": 0.2, "share_of_its_oxygens_on_Hf": 0.73}, "Eu": {"effective_coordination_number": 4.83, "oxygen_bond_angstrom": 2.276, "share_of_its_oxygens_on_Si": 0.4, "share_of_its_oxygens_on_Hf": 0.6}}, "Si_O_Si_bridges": 41, "oxygens_on_one_Si": 14, "O_O_bonds": 0}, "structure_from_the_learned_potentials": {"cell_angstrom": [10.5, 10.5, 29.0], "elements": "Si O O Si O O Si O O O O O O O O O O O Si Si O Si O O O O Si Si O O Si O O Si Si O Si O Si Si O O O O Si Si O O O O O O O Si Si O O O Si Si Si O O Si O O O Si O O O Si O O O O Hf O O O O Hf O O O O Hf O O O O O O Hf O Hf O O Hf O O O O Hf Hf Hf Hf Hf O Hf Hf Hf Hf O Hf Hf Hf O Hf O O O O Hf O Hf O O O O O O O O O O Hf O O Hf O Hf O O Eu O Eu O O O O O Al O O O Al Eu O O Al O Eu Al", "tags": "00100110100011011001000010011011101100100111100001101101110010010111010111121121111211222212122221221222112121112122112211122111221212221122211211111111111111111111", "positions_angstrom": [[9.808, 4.388, 6.278], [6.827, 3.411, 8.072], [10.441, 8.158, 16.741], [0.954, 9.727, 6.726], [6.502, 7.398, 5.73], [4.677, 6.861, 10.371], [2.984, 4.508, 9.468], [2.878, 5.903, 8.634], [8.435, 7.844, 10.026], [0.759, 0.532, 5.74], [5.803, 4.938, 6.282], [9.678, 7.114, 7.733], [7.313, 6.218, 12.204], [3.086, 2.352, 11.606], [9.866, 4.404, 7.893], [2.981, 8.395, 9.269], [0.412, 8.427, 10.11], [4.779, 7.23, 7.567], [6.358, 0.833, 6.714], [9.466, 9.053, 10.541], [8.28, 4.0, 5.884], [10.03, 7.358, 6.17], [0.396, 3.266, 5.785], [7.738, 0.859, 7.612], [6.496, 4.389, 10.449], [0.888, 8.255, 6.044], [6.811, 3.658, 6.475], [10.076, 8.622, 15.202], [2.001, 1.137, 13.728], [4.859, 0.7, 7.43], [0.041, 3.943, 9.262], [2.014, 10.022, 11.288], [8.851, 7.603, 14.835], [3.263, 0.778, 7.864], [5.822, 3.358, 9.4], [3.119, 4.974, 11.05], [3.914, 7.117, 8.91], [10.159, 9.804, 7.748], [4.114, 1.336, 10.828], [6.037, 6.415, 6.925], [4.265, 3.652, 8.891], [0.489, 2.864, 12.354], [5.535, 1.995, 10.276], [1.638, 3.683, 9.135], [3.683, 6.397, 11.639], [0.844, 1.93, 6.59], [7.196, 6.24, 8.083], [6.655, 10.052, 5.732], [10.175, 5.834, 5.604], [2.392, 3.708, 13.821], [10.38, 4.922, 10.6], [2.39, 1.992, 7.153], [7.953, 8.219, 17.556], [1.994, 2.455, 12.824], [7.415, 8.677, 6.127], [1.034, 8.315, 14.603], [9.723, 2.733, 10.04], [3.342, 0.872, 9.47], [9.21, 0.554, 8.259], [8.287, 7.394, 8.502], [1.668, 4.175, 15.205], [6.299, 2.237, 5.869], [8.869, 8.301, 5.482], [1.96, 8.645, 10.508], [10.222, 1.77, 7.79], [8.5, 3.835, 12.209], [4.585, 0.265, 11.982], [7.099, 4.664, 11.944], [7.6, 8.695, 7.769], [9.07, 10.485, 9.806], [2.43, 9.941, 7.394], [9.873, 3.576, 11.453], [6.264, 0.575, 19.663], [4.886, 6.028, 17.412], [6.364, 5.349, 19.687], [6.231, 9.013, 23.506], [6.11, 4.485, 17.868], [7.677, 3.204, 18.238], [2.732, 9.016, 23.508], [0.727, 5.714, 17.564], [9.817, 7.925, 19.426], [9.793, 9.506, 18.159], [5.118, 1.868, 14.559], [4.477, 6.61, 21.504], [9.485, 10.113, 15.323], [4.155, 9.877, 14.581], [4.475, 2.612, 23.08], [9.729, 6.574, 23.465], [0.979, 9.335, 21.695], [2.729, 3.761, 23.518], [4.641, 9.028, 18.122], [6.226, 1.319, 23.451], [0.827, 0.123, 17.839], [2.729, 10.45, 21.975], [0.971, 1.364, 21.495], [6.231, 10.45, 21.978], [4.475, 1.36, 21.494], [7.665, 2.42, 15.288], [9.73, 10.454, 21.981], [9.731, 9.018, 23.513], [9.624, 5.373, 19.782], [4.48, 9.333, 21.689], [7.979, 1.363, 21.499], [4.481, 7.866, 23.085], [1.101, 1.34, 19.369], [8.26, 1.712, 19.371], [0.976, 2.612, 23.085], [4.583, 6.21, 15.187], [6.224, 3.761, 23.508], [0.96, 6.447, 19.422], [8.069, 6.752, 19.37], [4.006, 2.381, 16.235], [7.982, 7.866, 23.086], [3.605, 7.882, 15.95], [6.227, 5.201, 21.984], [2.728, 5.202, 21.99], [1.758, 7.206, 16.51], [6.144, 10.061, 16.394], [0.98, 7.868, 23.09], [9.727, 1.322, 23.456], [4.979, 2.803, 17.972], [2.724, 0.019, 19.899], [6.502, 8.016, 19.692], [9.729, 5.204, 21.991], [7.982, 6.612, 21.503], [7.688, 0.486, 15.481], [9.689, 0.186, 19.897], [2.183, 7.714, 18.392], [7.98, 4.086, 21.698], [7.983, 9.335, 21.693], [2.688, 5.586, 19.917], [2.729, 6.573, 23.461], [8.214, 0.37, 17.784], [2.725, 1.319, 23.446], [0.978, 4.088, 21.703], [6.232, 6.57, 23.456], [6.514, 9.505, 18.366], [5.371, 4.195, 15.721], [4.474, 4.083, 21.693], [7.977, 2.615, 23.085], [9.726, 3.763, 23.517], [4.15, 1.242, 19.251], [2.269, 3.186, 16.362], [0.975, 6.615, 21.507], [9.687, 4.164, 17.373], [7.897, 5.687, 17.292], [4.307, 7.091, 19.256], [3.768, 0.651, 17.139], [2.489, 7.557, 11.698], [2.484, 5.616, 15.446], [9.194, 9.09, 12.123], [6.352, 7.114, 15.13], [5.208, 0.36, 13.604], [6.132, 4.02, 13.057], [10.058, 2.593, 18.932], [6.872, 10.272, 13.792], [6.303, 3.212, 14.522], [2.374, 9.602, 13.309], [0.09, 4.232, 15.388], [4.277, 6.394, 13.157], [7.74, 7.095, 16.175], [2.679, 2.5, 19.228], [7.532, 8.092, 12.999], [4.356, 9.553, 16.349]]}, "structure_after_r2SCAN": {"cell_angstrom": [10.5, 10.5, 29.0], "elements": "Si O O Si O O Si O O O O O O O O O O O Si Si O Si O O O O Si Si O O Si O O Si Si O Si O Si Si O O O O Si Si O O O O O O O Si Si O O O Si Si Si O O Si O O O Si O O O Si O O O O Hf O O O O Hf O O O O Hf O O O O O O Hf O Hf O O Hf O O O O Hf Hf Hf Hf Hf O Hf Hf Hf Hf O Hf Hf Hf O Hf O O O O Hf O Hf O O O O O O O O O O Hf O O Hf O Hf O O Eu O Eu O O O O O Al O O O Al Eu O O Al O Eu Al", "tags": "00100110100011011001000010011011101100100111100001101101110010010111010111121121111211222212122221221222112121112122112211122111221212221122211211111111111111111111", "positions_angstrom": [[9.808, 4.388, 6.278], [6.827, 3.411, 8.072], [10.269, 8.129, 16.505], [0.954, 9.727, 6.726], [6.502, 7.398, 5.73], [4.671, 6.844, 10.362], [2.97, 4.492, 9.435], [2.878, 5.903, 8.634], [8.399, 7.863, 10.038], [0.759, 0.532, 5.74], [5.803, 4.938, 6.282], [9.678, 7.114, 7.733], [7.434, 6.105, 12.157], [3.18, 2.308, 11.612], [9.866, 4.404, 7.893], [2.995, 8.406, 9.248], [0.391, 8.394, 10.024], [4.779, 7.23, 7.567], [6.358, 0.833, 6.714], [9.485, 9.055, 10.522], [8.28, 4.0, 5.884], [10.03, 7.358, 6.17], [0.396, 3.266, 5.785], [7.738, 0.859, 7.612], [6.544, 4.363, 10.405], [0.888, 8.255, 6.044], [6.811, 3.658, 6.475], [9.909, 8.6, 14.963], [2.167, 1.126, 13.806], [4.859, 0.7, 7.43], [0.038, 3.91, 9.256], [1.944, 10.01, 11.238], [8.686, 7.588, 14.612], [3.263, 0.778, 7.864], [5.83, 3.352, 9.376], [3.087, 4.938, 11.022], [3.914, 7.117, 8.91], [10.159, 9.804, 7.748], [4.161, 1.305, 10.764], [6.037, 6.415, 6.925], [4.265, 3.652, 8.891], [0.596, 2.81, 12.346], [5.567, 1.97, 10.214], [1.633, 3.669, 9.098], [3.633, 6.369, 11.583], [0.844, 1.93, 6.59], [7.196, 6.24, 8.083], [6.655, 10.052, 5.732], [10.175, 5.834, 5.604], [2.54, 3.616, 13.856], [10.392, 4.864, 10.621], [2.39, 1.992, 7.153], [7.823, 8.177, 17.328], [2.096, 2.397, 12.82], [7.415, 8.677, 6.127], [0.874, 8.242, 14.4], [9.778, 2.67, 10.046], [3.318, 0.875, 9.458], [9.21, 0.554, 8.259], [8.287, 7.394, 8.502], [1.578, 4.213, 15.066], [6.299, 2.237, 5.869], [8.869, 8.301, 5.482], [1.927, 8.635, 10.445], [10.222, 1.77, 7.79], [8.527, 3.688, 12.195], [4.631, 0.166, 11.825], [7.159, 4.566, 11.897], [7.6, 8.695, 7.769], [9.067, 10.482, 9.804], [2.43, 9.941, 7.394], [9.931, 3.499, 11.467], [6.141, 0.561, 19.41], [4.752, 6.026, 17.205], [6.204, 5.307, 19.443], [6.088, 8.985, 23.221], [5.91, 4.404, 17.653], [7.46, 3.168, 18.082], [2.589, 8.988, 23.222], [0.533, 5.697, 17.267], [9.656, 7.864, 19.166], [9.675, 9.468, 17.921], [5.092, 1.823, 14.411], [4.334, 6.582, 21.218], [9.361, 10.101, 15.151], [4.266, 9.744, 14.346], [4.332, 2.584, 22.794], [9.586, 6.546, 23.179], [0.836, 9.307, 21.409], [2.586, 3.733, 23.232], [4.504, 9.201, 17.952], [6.084, 1.292, 23.165], [0.689, 0.093, 17.578], [2.586, 10.422, 21.689], [0.828, 1.336, 21.209], [6.088, 10.423, 21.692], [4.332, 1.332, 21.209], [7.609, 2.51, 15.264], [9.587, 10.426, 21.695], [9.588, 8.99, 23.227], [9.461, 5.328, 19.53], [4.337, 9.305, 21.403], [7.836, 1.336, 21.213], [4.338, 7.838, 22.799], [0.972, 1.314, 19.098], [8.129, 1.682, 19.132], [0.834, 2.584, 22.799], [4.467, 6.228, 15.091], [6.081, 3.733, 23.222], [0.775, 6.376, 19.144], [7.913, 6.695, 19.099], [3.728, 2.384, 15.892], [7.839, 7.839, 22.8], [3.433, 7.936, 15.798], [6.084, 5.173, 21.698], [2.585, 5.174, 21.705], [1.577, 7.215, 16.285], [6.068, 10.076, 16.202], [0.837, 7.84, 22.804], [9.584, 1.294, 23.17], [4.78, 2.722, 17.633], [2.562, -0.036, 19.625], [6.374, 7.988, 19.429], [9.586, 5.176, 21.706], [7.839, 6.584, 21.217], [7.612, 0.541, 15.34], [9.559, 0.145, 19.64], [1.958, 7.704, 18.168], [7.837, 4.059, 21.412], [7.84, 9.307, 21.407], [2.512, 5.542, 19.646], [2.586, 6.545, 23.175], [8.107, 0.339, 17.556], [2.582, 1.291, 23.16], [0.835, 4.06, 21.417], [6.089, 6.543, 23.17], [6.428, 9.492, 18.144], [5.193, 4.202, 15.527], [4.332, 4.056, 21.407], [7.834, 2.587, 22.799], [9.584, 3.735, 23.231], [4.009, 1.103, 18.876], [2.029, 3.254, 16.311], [0.832, 6.587, 21.221], [9.491, 4.062, 16.983], [7.698, 5.636, 17.033], [4.115, 7.143, 19.021], [3.542, 0.638, 16.753], [2.433, 7.52, 11.612], [2.375, 5.652, 15.262], [9.248, 9.07, 12.11], [6.188, 7.157, 14.961], [5.234, 0.344, 13.437], [6.118, 3.956, 12.945], [9.907, 2.529, 18.621], [6.914, 10.373, 13.62], [6.213, 3.204, 14.437], [2.364, 9.494, 13.264], [-0.002, 4.272, 14.987], [4.228, 6.395, 13.077], [7.599, 7.075, 15.95], [2.575, 2.401, 18.951], [7.388, 8.096, 12.723], [4.28, 9.569, 16.127]]}, "run_times": ["melt and quench of 2 cells with the learned potential PET-MAD, 64 runs (164 atoms): 2,429 to 6,359 s each on 4 vCPUs (AMD EPYC, Intel Xeon).", "r²SCAN relaxation in VASP, 128 runs (164 atoms): 1,006 to 4,947 s each on 16 vCPUs (AMD EPYC, Intel Xeon).", "HSE06 single point in VASP, 4 runs (164 atoms): 1,212 to 1,855 s each on 16 vCPUs (AMD EPYC)."]}